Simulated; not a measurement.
{"formula": "LaHfB4", "space_group": "P6/mmm", "property": "relaxed structure and formation energy", "method": {"name": "r²SCAN", "program": "dft", "known_error": "On alloys and other crystals with few anions or none in our tests, it missed measured formation enthalpies by 0.05 eV per atom and volumes by 1.5% on average. Its competing phases and elements may have used any of our builds. Put on one zero, their energies agreed within 0.13 meV per atom in nine of ten, but about one magnetic run in fifty ended in another state."}, "notes": ["A learned potential took the relaxation's first steps, and DFT finished it. No distortion of lower symmetry was looked for, except any that an order of spins or orbitals brings, so the crystal may be unstable against one.", "The values with spin–orbit coupling rest on a further run, with no atom moved. All the others leave it out.", "The hull is built from a list of measured and predicted phases of these elements, in the same method. Most of those were relaxed by a learned potential and then loosely by DFT, which in a few left the potential's cell as it was.", "In our tests the cohesive energies of 22 transition metals missed by 0.4 eV per atom on average, and a compound carries its elements' errors in proportion.", "The states at the Fermi level are averaged over about 0.1 eV.", "The formation energy is relative to double hcp La, hcp Hf and α-rhombohedral B.", "Our list of phases has no other structure of this formula, so none was compared."], "values": {"formation_energy_eV_per_atom": -0.704, "energy_above_hull_meV_per_atom": 91, "cohesive_energy_eV_per_atom": 6.55, "band_gap_eV": 0.0, "states_at_fermi_level_per_eV_per_atom": 0.3, "unenhanced_sommerfeld_coefficient_mJ_per_K2_per_mol_of_atoms": 0.7, "density_g_per_cm3": 8.51, "volume_Å3_per_atom": 11.73, "magnetic_order": "none", "formation_energy_with_spin_orbit_eV_per_atom": -0.704, "band_gap_with_spin_orbit_eV": 0.0, "states_at_fermi_level_with_spin_orbit_per_eV_per_atom": 0.3, "dimensions_of_bonding": 3, "is_polar": false, "nearest_neighbours_Å": {"B–B": 1.85, "Hf–B": 2.51, "La–B": 2.93}, "neighbours": {"La": "12 B at 2.93 Å and 6 La at 3.20 Å", "Hf": "12 B at 2.51 Å and 6 Hf at 3.20 Å", "B": "3 B at 1.85 Å, 3 Hf at 2.51 Å and 3 La at 2.93 Å"}, "shortest_distances_of_other_pairs_Å": {"La–Hf": 3.97}, "lowest_mixture_of_other_formulas": [{"formula": "HfB2", "space_group": "P6/mmm", "share_of_atoms": 0.5, "formation_energy_eV_per_atom": -1.07, "structure_is_from": "the Materials Project"}, {"formula": "LaB4", "space_group": "P4/mbm", "share_of_atoms": 0.417, "formation_energy_eV_per_atom": -0.623, "structure_is_from": "the Materials Project"}, {"formula": "La", "share_of_atoms": 0.083}], "energy_above_that_mixture_meV_per_atom": 91}, "structure": {"cell": {"a": 3.2, "c": 7.937}, "sites": [["La", "1a", 0, 0, 0], ["Hf", "1b", 0, 0, 0.5], ["B", "4h", "1/3", "2/3", 0.2867]], "relaxed_in": "r²SCAN", "before_relaxation": {"source": "a calculated one from the Open Quantum Materials Database", "space_group": "P6/mmm", "cell": {"a": 3.202, "c": 7.897}, "sites": [["La", "1a", 0, 0, 0], ["Hf", "1b", 0, 0, 0.5], ["B", "4h", "1/3", "2/3", 0.2847]]}}, "notes_on_the_results": {"notes": ["No lower state came from starting with parallel or opposed spins."]}, "run_times": {"relaxation_and_ground_state": ["The learned potential PET-MAD, first guess at the structure, which DFT may not use (6 atoms): 13 s on 4 vCPUs (AMD EPYC).", "r²SCAN single point, 10 runs: from 7 s (6 atoms, 605 k-points, light settings) to 23 s (12 atoms, 363 k-points, spin-polarised, light settings) on 4 vCPUs (Intel Xeon), summing to 1.9 min.", "r²SCAN single point, 2 runs (12 atoms, spin-polarised, light settings): 12 s (360 k-points) and 30 s (432 k-points) on 16 vCPUs (Intel Xeon).", "r²SCAN relaxation (6 atoms, 720 k-points, 5 steps): 11 s on 4 vCPUs (Intel Xeon).", "r²SCAN single point with band energies (6 atoms, 720 k-points, bands at 238 k-points): 15 s on 4 vCPUs (Intel Xeon).", "r²SCAN single point with density of states (6 atoms, 324 k-points, 2,592-point k-mesh for the density of states): 11 s on 4 vCPUs (Intel Xeon).", "r²SCAN+SOC single point with density of states (6 atoms, 324 k-points, 2,592-point k-mesh for the density of states): 14 s on 16 vCPUs (Intel Xeon).", "Together these used 26 vCPU-minutes."]}}